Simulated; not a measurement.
{"formula": "Ni4B3", "space_group": "Pnma", "property": "relaxed structure and ground state", "method": {"name": "PBE", "program": "VASP 6.6.1", "in_general": "The crystal is relaxed with density functional theory in VASP, a plane-wave PAW code, using PBE, a GGA functional, with spin. DFT starts from a learned potential's guess (PET-MAD or PET-OMat) where that lies near the starting structure, and from the starting structure too where the guess goes far. A few collinear magnetic orders are tried wherever a moment survives, and the relaxation keeps the starting symmetry unless such an order lowers it. All this is at 0 K, for perfectly ordered crystals, without zero-point energy, spin–orbit coupling, a Hubbard U or long-range dispersion forces. VASP gives the energies, forces and stresses, and our own optimiser moves the atoms and the cell, with the stress corrected for the finite cutoff."}, "structure": {"cell": {"a": 11.965, "b": 3.001, "c": 6.581}, "sites": [["Ni", "4c", 0.0502, 0.25, 0.2511], ["Ni", "4c", 0.1234, 0.25, 0.6703], ["Ni", "4c", 0.2997, 0.25, 0.8822], ["Ni", "4c", 0.3514, 0.25, 0.4936], ["B", "4c", 0.0248, 0.25, 0.9384], ["B", "4c", 0.2428, 0.25, 0.185], ["B", "4c", 0.4612, 0.25, 0.9783]], "relaxed_in": "PBE", "starting_structure": "a measured one from the Crystallography Open Database", "before_relaxation": {"space_group": "Pnma", "cell": {"a": 11.954, "b": 2.982, "c": 6.568}, "sites": [["Ni", "4c", 0.0503, 0.25, 0.249], ["Ni", "4c", 0.1244, 0.25, 0.6675], ["Ni", "4c", 0.2998, 0.25, 0.8788], ["Ni", "4c", 0.3516, 0.25, 0.4912], ["B", "4c", 0.0315, 0.25, 0.9328], ["B", "4c", 0.2435, 0.25, 0.1792], ["B", "4c", 0.4644, 0.25, 0.9815]]}}, "values": {"volume_Å3_per_atom": 8.44, "density_g_per_cm3": 7.51, "formation_energy_eV_per_atom": -0.279, "band_gap_eV": 0.0, "magnetic_order": "none"}, "measured": ["Measured at an unlisted temperature: a = 11.954 Å, b = 2.982 Å and c = 6.568 Å (Acta Chemica Scandinavica, 1967; COD 1510943). The relaxed volume is 0.9% larger. In the measured cell, the relaxed fractional coordinates put every atom within 0.09 Å of its measured place. One B atom's 2 nearest B in the measured crystal lie at a mean of 1.89 Å, and in the relaxed one the same atoms lie at a mean of 1.81 Å. Either the calculation or the measurement may be at fault, since published coordinates are often much less sure than the cell."], "notes_on_the_results": {"notes": ["Relaxed Ni₄B₃: space group Pnma, 28 atoms in the primitive cell, 8.44 Å³ per atom, 7.51 g/cm³", "Neighbours: Ni1 has 7 B at 2.07 to 2.35 Å and 6 Ni (2 at 2.49, 2 at 2.55 and 2 at 2.61 Å). Ni2 has 6 B at 2.12 to 2.21 Å and 7 Ni at 2.53 to 2.62 Å. Ni3 has 4 B (1 at 2.03, 2 at 2.05 and 1 at 2.11 Å) and 8 Ni at 2.46 to 2.63 Å. Ni4 has 6 B at 2.12 to 2.41 Å and 7 Ni at 2.46 to 2.63 Å. B1 and B3 have 2 B at 1.79 to 1.81 Å (112 to 114° apart) and 7 Ni at 2.03 to 2.21 Å. B2 has 9 Ni at 2.05 to 2.41 Å.", "Formation energy: −0.279 eV per atom, from ferromagnetic fcc Ni (space group Fm-3m) and α-rhombohedral B (space group R-3m).", "Magnetism: no moments. No lower state came from starting with parallel spins.", "Band gap (PBE): none, so it is a metal. The density of states at the Fermi level, averaged over about 0.1 eV, is 0.42 per eV per atom."]}, "run_times": {"this_calculation": ["The learned potential PET-OMat, first guess at the structure, which DFT may not use (28 atoms): 8 s on 4 vCPUs (Intel Xeon).", "VASP, PBE single point, 4 runs (28 atoms): from 3.1 min (96 k-points, light settings) to 4.9 min (198 k-points) on 32 vCPUs (AMD EPYC), summing to 15 min.", "The learned potential PET-OMat, finite-difference Hessian to precondition DFT's relaxation (28 atoms): 10 s on 4 vCPUs (Intel Xeon).", "VASP, PBE relaxation (28 atoms, 96 k-points, 3 steps): 8.4 min on 32 vCPUs (Intel Xeon).", "VASP, PBE single point with band energies (28 atoms, 198 k-points, bands at 128 k-points): 19 min on 32 vCPUs (Intel Xeon).", "Together these used 23 vCPU-hours."]}}